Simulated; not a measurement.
{"formula": "FeSiO3", "space_group": "Pbca", "property": "relaxed structure and ground state", "method": {"name": "MS2", "program": "VASP 6.6.1", "in_general": "The crystal is relaxed with density functional theory in VASP, a plane-wave PAW code, using MS2, a meta-GGA functional, with spin. DFT starts from a learned potential's guess (PET-MAD or PET-OMat) where that lies near the starting structure, and from the starting structure too where the guess goes far. A few collinear magnetic orders are tried wherever a moment survives, and the relaxation keeps the starting symmetry unless such an order lowers it. All this is at 0 K, for perfectly ordered crystals, without zero-point energy, spin–orbit coupling, a Hubbard U or long-range dispersion forces. VASP gives the energies, forces and stresses, and our own optimiser moves the atoms and the cell, with the stress corrected for the finite cutoff. In our tests, runs on one structure settled in states up to 0.17 eV per atom apart, and volumes were up to 8% too small."}, "values": {"volume_Å3_per_atom": 11.0, "density_g_per_cm3": 3.98, "formation_energy_eV_per_atom": -2.106, "band_gap_eV": 1.4, "least_direct_gap_eV": 1.43, "magnetic_order": "antiferromagnetic", "net_spin_moment_μB_per_formula_unit": 0.0, "largest_atomic_spin_moment_μB": 3.44}, "structure": {"cell": {"a": 5.241, "b": 18.441, "c": 9.103}, "sites": [["Fe", "8c", 0.1072, 0.1232, 0.1522], ["Fe", "8c", 0.1297, 0.124, 0.5012], ["Si", "8c", 0.0549, 0.7286, 0.6638], ["Si", "8c", 0.2172, 0.0304, 0.8342], ["O", "8c", 0.0508, 0.6833, 0.171], ["O", "8c", 0.0831, 0.692, 0.5035], ["O", "8c", 0.0763, 0.5561, 0.7066], ["O", "8c", 0.1971, 0.1976, 0.7535], ["O", "8c", 0.1987, 0.5702, 0.9847], ["O", "8c", 0.221, 0.5576, 0.3373]], "relaxed_in": "MS2", "starting_structure": "a measured one from the Crystallography Open Database", "before_relaxation": {"space_group": "Pbca", "cell": {"a": 5.239, "b": 18.417, "c": 9.073}, "sites": [["Fe", "8c", 0.1259, 0.1242, 0.1539], ["Fe", "8c", 0.1338, 0.1223, 0.5145], ["Si", "8c", 0.0486, 0.7276, 0.661], ["Si", "8c", 0.211, 0.0268, 0.8346], ["O", "8c", 0.039, 0.6847, 0.166], ["O", "8c", 0.06, 0.6881, 0.5039], ["O", "8c", 0.084, 0.5523, 0.7027], ["O", "8c", 0.182, 0.1977, 0.736], ["O", "8c", 0.193, 0.567, 0.9804], ["O", "8c", 0.215, 0.5611, 0.3374]]}}, "measured": ["Measured at an unlisted temperature: a = 5.239 Å, b = 18.417 Å and c = 9.073 Å (Hugh-Jones et al., Physics and Chemistry of Minerals, 1997; COD 9006422). That crystal was made under high pressure. The relaxed volume is 0.5% larger. In the measured cell, the relaxed fractional coordinates put every atom within 0.18 Å of its measured place."], "notes_on_the_results": {"notes": ["Relaxed FeSiO₃: space group Pbca, 80 atoms in the primitive cell, 11.00 Å³ per atom, 3.98 g/cm³", "Neighbours: Fe1 has 6 O at 2.08 to 2.26 Å [FeO₆ octahedron, angles 82 to 99°]. Fe2 has 6 O (4 at 1.96 to 2.13 and 2 at 2.69 to 2.73 Å) [1 more O at 3.13 Å]. Si1 and Si2 have 4 O at 1.61 to 1.66 Å [SiO₄ tetrahedron, angles 103 to 117°]. O1 and O6 have 1 Si at 1.62 to 1.63 Å and 3 Fe at 2.08 to 2.26 Å. O2 and O5 have 1 Si at 1.61 to 1.62 Å and 2 Fe at 1.96 to 2.15 Å. O3 and O4 have 2 Si at 1.62 to 1.66 Å (133 to 139° apart) and 1 Fe at 2.69 to 2.73 Å. The shortest Fe–Fe distance is 2.87 Å, Fe–Si 2.94 Å and Si–Si 3.04 Å.", "Formation energy: −2.106 eV per atom, from ferromagnetic bcc Fe (space group Im-3m), Si (space group Fd-3m) and O₂ molecules.", "Magnetism: antiferromagnetic, with no net moment. Spins are parallel out to 3.18 Å, and opposed in all of the Fe2–Fe2 pairs at 4.77 Å and in all of the Fe1–Fe2 pairs at 4.86 Å. The spins form alternating (010) layers, 4.7 Å apart. The moments within atomic spheres, whose radii are about 0.4 of each atom's shortest bond and so grow with it, are Fe1 ±3.44, Fe2 ±3.21, O1 ±0.10, O2 ±0.08, O5 ±0.07, O6 ±0.09 μB. A doubled cell would be over our limit of 80 atoms, so spins that are one cell apart were parallel in every start.", "This is the lowest state found from nine collinear starts. On the structure relaxed from parallel spins, rougher runs with fewer k-points give the states these energies in meV per Fe, by the share of pairs that are opposed: this order (none of Fe1–Fe2 at 2.87 Å, none of Fe1–Fe1 at 3.17 Å, all of Fe2–Fe2 at 4.77 Å and all of Fe1–Fe2 at 4.86 Å), −3.1; none of Fe1–Fe2 at 2.87 Å, none of Fe1–Fe1 at 3.17 Å, all of Fe2–Fe2 at 4.77 Å and none of Fe1–Fe2 at 4.86 Å, −1.6; none of Fe1–Fe2 at 2.87 Å, none of Fe1–Fe1 at 3.17 Å, none of Fe2–Fe2 at 4.77 Å and all of Fe1–Fe2 at 4.86 Å, −1.5; parallel, 0; all of Fe1–Fe2 at 2.87 Å, none of Fe1–Fe1 at 3.17 Å, none of Fe2–Fe2 at 4.77 Å and all of Fe1–Fe2 at 4.86 Å, +18.0. With the full k-points, and relaxed only where that promised a gain, this state lies 3.1 meV per Fe below parallel spins. Relaxing this order promised next to no gain, so its structure is the one to which the parallel start relaxed. The list leaves out further states, from +5.4 up.", "Band gap (MS2): 1.40 eV, indirect, from the zone-boundary point k = (0, 0, 0.5) to a point near k = (0.27, 0, 0.5). The least direct gap is 1.43 eV, at the zone-boundary point k = (0, 0, 0.5). Here k is in the reciprocal axes of the conventional cell."]}, "run_times": {"this_calculation": ["The learned potential PET-OMat, first guess at the structure, which DFT may not use (80 atoms): 17 s on 4 vCPUs (AMD EPYC).", "VASP, MS2 single point, 12 runs (80 atoms): from 34 min (6 k-points, spin-polarised, light settings) to 2.9 h (24 k-points, spin-polarised) on 16 vCPUs, summing to 13 h.", "The learned potential PET-OMat, finite-difference Hessian to precondition DFT's relaxation, 2 runs (80 atoms): 17 to 19 s each on 4 vCPUs (AMD EPYC).", "VASP, MS2 relaxation (80 atoms, 6 k-points, spin-polarised, 13 steps): 6.7 h on 32 vCPUs (AMD EPYC).", "VASP, MS2 relaxation, unfinished (80 atoms, 6 k-points): 6.0 h on 16 vCPUs (AMD EPYC).", "VASP, MS2 single point, unfinished (80 atoms, 24 k-points): 6.0 h on 16 vCPUs (AMD EPYC).", "VASP, MS2 single point with band energies (80 atoms, 24 k-points, bands at 38 k-points, spin-polarised): 3.3 h on 32 vCPUs (AMD EPYC).", "Together these used 727 vCPU-hours."]}}